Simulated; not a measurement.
{"formula": "Sr2Pd6CuSi", "space_group": "C2/m", "property": "orbital make-up of the electronic states", "method": {"name": "r²SCAN, with Löwdin's projections of the states", "program": "our DFT code", "known_error": "In our tests on 61 crystals, our DFT code and VASP agreed within 0.05 eV on a centre and 1 point on a share nine times in ten, but another choice of orbitals often changes a share by 10 to 60% of itself, and typically moves a centre by 0.1 eV, or by 0.3 for an early metal's d and 0.7 for a metal's p."}, "notes": ["Our DFT code projects the states on free atoms' orbitals, made orthogonal by Löwdin's method, and our own script averages over energy, so counts and shares are approximate.", "A shell's centre is the mean energy of the middle 80% of its filled states, over all its element's atoms, and its marks are the means around their 10% and 90% points. Its count includes its share of the bonds, so a formally empty shell has one too.", "Energies are from the Fermi level, and states are counted down to −12 eV, or −17 for Si 3p. A shell may have gaps between its marks, so its centre is a mean and needn't be a level. Weight in a distant band can pull a mark far out, and the centre too.", "Densities of states are of both spins, and are converged to about 5%, except beside narrow peaks and in dips. Those at the Fermi level are averaged over about 0.1 eV, so beside a steep edge they take in its tail.", "The rest of the states lies in shells that aren't named, such as most elements' outer s, or in no orbital, as between the atoms. Most metals' empty p shells aren't projected on, so their neighbours' counts and shares take in part of that weight.", "The empty d shell of Sr is projected on for the shares, and not for the counts.", "The d shell of Sr is wide enough to take in part of the neighbours' states, so its weight at the Fermi level can be too high."], "structure": {"cell": {"a": 11.66, "b": 5.576, "c": 8.019, "beta": 130.14}, "sites": [["Sr", "4i", 0.2653, 0, 0.8046], ["Pd", "4i", 0.2511, 0, 0.3847], ["Pd", "8j", 0.009, 0.2458, 0.2747], ["Cu", "2a", 0, 0, 0], ["Si", "2d", 0, 0.5, 0.5]], "relaxed_in": "r²SCAN", "starting_structure": "a calculated one from the Alexandria database"}, "values": {"filled_shells": {"Pd 4d": {"electrons_per_atom": 9.5, "centre_eV": -2.76, "lower_mark_eV": -4.4, "upper_mark_eV": -1.3}, "Cu 3d": {"electrons_per_atom": 9.8, "centre_eV": -2.4, "lower_mark_eV": -3.7, "upper_mark_eV": -1.3}, "Si 3p": {"electrons_per_atom": 2.7, "centre_eV": -3.82, "lower_mark_eV": -5.8, "upper_mark_eV": -0.7}}, "states_at_the_fermi_level_per_eV_per_atom": 0.33, "mean_states_per_eV_per_atom_in_ranges_from_the_fermi_level": {"−1.5 to 0 eV": 0.71, "−0.3 to 0 eV": 0.32, "0 to 0.3 eV": 0.35, "0 to 1.5 eV": 0.34}, "shares_at_the_fermi_level_percent": {"Pd 4d": 32, "Si 3p": 16, "Sr 4d": 12, "Cu 3d": 3, "the rest": 37}, "states_at_the_fermi_level_per_eV_per_atom_of_its_element": {"Sr 4d": 0.2, "Pd 4d": 0.18, "Cu 3d": 0.097, "Si 3p": 0.52}}, "ground_state": {"method": "r²SCAN", "program": "our DFT code", "energy_above_hull_meV_per_atom": 102, "magnetic_order": "none"}, "notes_on_the_results": {"notes": ["Within 1.5 eV of the Fermi level the density of states, per eV and atom and averaged over about 0.1 eV, is highest (1.97) at the lower end of that range. Within 1.5 eV of the Fermi level it is lowest (0.25) at −0.45 eV."]}, "run_times": {"this_property": ["Our DFT code, r²SCAN single point with density of states, 2 runs (10 atoms, 8×8×8 k-mesh, 14×14×14 k-mesh for the density of states): 2.1 to 2.9 min each on 16 vCPUs (Intel Xeon).", "Of these, the runs added for the analysis of the shells (methods run: r²SCAN) used 46 vCPU-minutes.", "Of these, the runs added for the analysis of the Fermi level (methods run: r²SCAN) used 34 vCPU-minutes.", "A calculation may also rest on runs that weren't added for it."]}}